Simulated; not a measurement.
{"property": "adsorption energy", "adsorbate": "Ti(OMe)4", "adsorbate_name": "tetramethoxotitanium", "adsorbate_formula": "C4H12O4Ti", "surface": "TiN(111), with a full layer of NH in the places of the next N", "series": ["Adsorption of compounds of Ti on TiN(111), with a full layer of NH in the places of the next N, changing the ligands"], "definition": "The energy of the slab with one adsorbate, less those of the relaxed clean slab and the free adsorbate, so that a negative one means binding. It has no zero-point, thermal or spin–orbit term.", "method": "Plane-wave PAW DFT, with a dipole correction and Gaussian smearing of 0.2 eV, extrapolated to none. r²SCAN+rVV10 relaxed the slabs at a cutoff of 570 eV with a shifted 2×2 mesh, and their energies are single points with a shifted 3×3 mesh. rev-vdW-DF2 and vdW-DF2 each relaxed the lowest structure and its references again, with no search of its own (so a looser form may be lower in it) and with the slab scaled to its own lattice, at 510 eV (570 for vdW-DF2). The free adsorbate is in a box, at Γ with 0.01 eV of smearing, relaxed from a conformer that the learned potential OrbMol chose. The DFT code's cutoffs are the middle of a smooth edge, and its single points have its search for lower electronic states. The slab's runs have no spin, and that with the adsorbate was tested for a magnetic state.", "slab": "The slab was cut from the bulk crystal, with 7 atomic layers, of which 4 are Ti. The lowest 3 are held at the bulk's places. A held layer of O covers its back. Its cell has 48 Ti, 48 N, 12 H and 12 O, and one adsorbate on one side, which is 1.08 per nm².", "search": "The learned potential PET-MAD with D3 and another learned potential proposed poses from 240 starts and 48 further moves. DFT took a few steps in 10 trials, and went on to relax 4. The search was for the whole molecule, and didn't look for its reactions, whose products may lie much lower. Starts were put in contact, so a barrier may lie between the gas and a structure here.", "known_errors": "This sort of face wasn't checked against measurements. On others r²SCAN+rVV10 mostly bound small adsorbates too strongly, with mean errors of 23% for atoms, radicals and CO on bare metals, 31% for other molecules there and 41% on bare conducting compounds. Against the RPA on its own structures, on Cu, Ru, Mo and TiN, r²SCAN+rVV10 bound molecules more strongly by 0.42 eV on average (44%, in 38 cases), and atoms and radicals by 0.45 eV (12%, in 17). rev-vdW-DF2 did so by 21% and 13%. In 70 random cases, two searches that were at least as thorough as this one differed by over 0.05 eV in five (by up to 1.2 eV, or about 50%), and in a sixth only one of them found a minimum with the molecule whole. So a lower structure is missed in a few per cent or more. In 25 cases, 1.3 to 2 times the area moved the energy by 0.02 eV on average (1%), and 0.19 at most. On ten metallic faces two more held layers moved CO's and O's energies by 0.06 eV on average (2%), and by 0.13 at most.", "notes": ["The full, ordered layer is an idealised ending.", "The energies count from a single molecule, but its vapour can be largely dimers or larger clusters, from which it would bind less strongly."], "adsorption_energy_eV": {"r²SCAN+rVV10": -0.7, "rev-vdW-DF2": -0.6, "vdW-DF2": -0.65}, "agreement": "The 3 functionals agree on the sign. They span 0.10 eV, or 14% of r²SCAN+rVV10's value.", "log10_of_the_desorption_rate_per_s": {"about": "Only an estimate, which takes the binding energy for the barrier. Its prefactor of 1e16 per second is assumed, and could be off by two or three powers of ten. Each 0.1 eV of error in the energy is about another, and r²SCAN+rVV10 mostly binds too strongly, so the true rate is probably higher, and may lie outside the range. A reaction may come first.", "150 °C": {"r²SCAN+rVV10": 8, "range_over_the_functionals": [8, 9]}, "300 °C": {"r²SCAN+rVV10": 10, "range_over_the_functionals": [10, 11]}}, "in_r²SCAN+rVV10": {"geometry": {"about": "A bond here is a distance within 0.4 Å of the sum of two covalent radii, or 0.3 Å with H.", "binding": "No atom of it is within bonding distance of the surface. It accepts 2 hydrogen bonds.", "hydrogen_bonds_ang": [{"surface N–H···O": 2.13}, {"surface N–H···O": 2.17}], "height_of_its_lowest_O_over_the_outermost_N_ang": 3.12, "its_most_changed_bonds_free_and_adsorbed_ang": {"Ti–O": [[1.804, 1.816], [1.804, 1.798], [1.804, 1.798], [1.804, 1.804]]}, "largest_move_in_the_slab_but_for_H_ang": {"Ti": 0.02}, "shortest_distance_to_its_periodic_images_ang": 4.07}, "parts_of_the_energy_eV": {"straining_the_slab": 0.02, "straining_the_adsorbate": 0.02, "between_its_periodic_images_without_the_slab": -0.02, "joining_the_two_in_those_shapes": -0.72}, "rVV10's_term_within_the_whole_eV": -0.48, "bader_charges_e": {"net_on_the_adsorbate's_atoms": -0.01, "at_its_closest_bonds_before_and_after": {"surface H (which had bonds to 1 N)": [0.35, 0.4], "adsorbate O (which had bonds to 1 C and 1 Ti)": [-1.17, -1.17]}}, "dipole_of_the_free_adsorbate_debye": 0.04, "work_function_clean_and_covered_eV": [2.49, 1.98], "other_relaxed_structures": [{"binding": "Its Ti is bonded to 1 H and 1 N of the surface. It accepts 4 hydrogen bonds.", "closest_bonds": ["adsorbate Ti (which had bonds to 4 O) to surface N (which had bonds to 1 H and 3 Ti), 2.05 Å", "adsorbate Ti (which had bonds to 4 O) to surface H (which had bonds to 1 N), 2.16 Å"], "energy_from_the_same_zero_eV": -0.63}], "structure": {"about": "In Å, from the slab's nearest atom, with z along the outward normal.", "cell_ang": [[10.347, 0.0, 0.0], [-5.174, 8.961, 0.0], [0.0, 0.0, 34.0]], "adsorbate": ["Ti -1.77 0.09 2.79", "C 1.02 -0.90 2.25", "O -0.09 -0.05 2.12", "H 1.09 -1.32 3.26", "H 0.97 -1.71 1.52", "H 1.94 -0.33 2.05", "C -3.64 2.36 2.18", "O -2.40 1.74 2.43", "H -4.01 2.85 3.08", "H -4.39 1.63 1.84", "H -3.52 3.10 1.39", "C -3.66 -2.31 2.25", "O -2.89 -1.15 2.12", "H -3.50 -2.78 3.23", "H -3.40 -3.02 1.46", "H -4.73 -2.06 2.15", "C -1.86 0.39 5.84", "O -1.70 -0.17 4.57", "H -2.60 -0.18 6.41", "H -2.20 1.43 5.77", "H -0.91 0.38 6.38"], "nearest_atoms_of_the_slab": ["H 0.00 0.00 0.00", "H -2.54 -1.47 0.00", "H -5.20 2.91 0.00", "H -2.48 4.45 0.01", "H 0.00 -3.07 0.02", "H 2.66 -1.56 0.01", "H -5.17 -3.06 0.00", "H -2.53 -4.60 0.01", "H -2.48 1.44 0.01", "H -5.10 -0.09 0.02", "H 2.60 1.44 0.01", "N -5.13 2.93 -1.01", "N -2.54 4.43 -1.01", "N 0.05 -3.05 -1.00", "N -2.54 -1.55 -1.02", "N -5.13 -3.04 -1.01", "N -2.54 -4.54 -1.00", "N 2.64 -1.55 -1.01", "N -2.53 1.43 -1.01", "N 0.05 -0.05 -1.01", "N -5.12 -0.06 -1.00", "Ti 0.91 -1.54 -2.06", "N 2.63 1.44 -1.01", "H 0.02 2.88 0.01", "Ti -4.26 4.43 -2.07"]}}, "as_the_other_functionals_relaxed_it": {"rev-vdW-DF2": {"lattice_longer_by_percent": 0.1, "distance_from_its_Ti_to_H_ang": 3.25}, "vdW-DF2": {"lattice_longer_by_percent": 2.5, "distance_from_its_O_to_H_ang": 2.37}}, "orbital_levels_from_the_vacuum_eV": {"about": "An empty level within 1.2 eV of the vacuum is left out.", "r²SCAN+rVV10": {"free_adsorbate": {"highest_filled": -6.44, "lowest_empty": -1.54}}}, "runs_below": "They are those on the slab with its adsorbate, and any that ran out of memory. The references' had like inputs, and are left out with their warnings. The first steps were stopped after six on purpose, which the DFT code can call a failure.", "run_times": ["run in the DFT code that needed more memory: 54 s on 8 vCPUs (AMD EPYC).", "relaxations with a learned potential, and not DFT (141 atoms): 53 s on one shared H100.", "search for poses with the learned potential PET-MAD-S 1.6.0 and D3 (141 atoms): 1,536 s on 16 vCPUs (Intel Xeon).", "r²SCAN+rVV10 first steps from several poses in the DFT code, 3 runs (141 atoms): 881 to 1,146 s each on 8 vCPUs (AMD EPYC, Intel Xeon).", "r²SCAN+rVV10 relaxation, 4 runs (141 atoms): 106 to 506 s each on 8 vCPUs (AMD EPYC, Intel Xeon).", "r²SCAN+rVV10 single point, 4 runs (141 atoms): 272 to 2,112 s each on 16 vCPUs (AMD EPYC, Intel Xeon).", "rev-vdW-DF2 relaxation (141 atoms): 806 s on 8 vCPUs (AMD EPYC).", "rev-vdW-DF2 single point (141 atoms): 163 s on 16 vCPUs (AMD EPYC).", "vdW-DF2 relaxation (141 atoms): 2,340 s on 8 vCPUs (Intel Xeon).", "vdW-DF2 single point (141 atoms): 71 s on 16 vCPUs (AMD EPYC)."]}